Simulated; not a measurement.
{"formula": "Sb(SO4)2", "space_group": "P-3m1", "property": "orbital make-up of the electronic states", "method": {"name": "r²SCAN+rVV10, with Löwdin's projections of the states", "program": "our DFT code", "known_error": "In our tests on 61 crystals, our DFT code and VASP agreed within 0.05 eV on a centre and 1 point on a share nine times in ten, but another choice of orbitals often changes a share by 10 to 60% of itself, and typically moves a centre by 0.1 eV, or by 0.3 for an early metal's d and 0.7 for a metal's p."}, "notes": ["Our DFT code projects the states on free atoms' orbitals, made orthogonal by Löwdin's method, and our own script averages over energy, so counts and shares are approximate.", "A shell's centre is the mean energy of the middle 80% of its filled states, over all its element's atoms, and its marks are the means around their 10% and 90% points. Its count includes its share of the bonds, so a formally empty shell has one too.", "Energies are from the Fermi level, and states are counted down to −12 eV, or −17 for Sb 5s. A shell may have gaps between its marks, so its centre is a mean and needn't be a level. Weight in a distant band can pull a mark far out, and the centre too.", "Densities of states are of both spins, and are converged to about 5%, except beside narrow peaks and in dips. Those at the Fermi level are averaged over about 0.1 eV, so beside a steep edge they take in its tail.", "The rest of the states lies in shells that aren't named, such as most elements' outer s, or in no orbital, as between the atoms.", "These states are calculated without spin–orbit coupling, which would split Sb 5p."], "caution": "Some of these results are doubtful; see the notes after them.", "structure": {"cell": {"a": 5.312, "c": 5.919}, "sites": [["Sb", "1a", 0, 0, 0], ["S", "2d", "1/3", "2/3", 0.3021], ["O", "2d", "1/3", "2/3", 0.5424], ["O", "6i", 0.1814, 0.8186, 0.21]], "relaxed_in": "r²SCAN+rVV10", "starting_structure": "a calculated one from the Alexandria database"}, "values": {"filled_shells": {"Sb 5s": {"electrons_per_atom": 1.3, "centre_eV": -7.81, "lower_mark_eV": -13.8, "upper_mark_eV": -0.2}, "Sb 5p": {"electrons_per_atom": 1.1, "centre_eV": -8.93, "lower_mark_eV": -11.7, "upper_mark_eV": -4.0}, "S 3p": {"electrons_per_atom": 1.2, "centre_eV": -7.8, "lower_mark_eV": -10.1, "upper_mark_eV": -4.2}, "O 2p": {"electrons_per_atom": 4.8, "centre_eV": -4.5, "lower_mark_eV": -9.0, "upper_mark_eV": -2.0}}, "states_at_the_fermi_level_per_eV_per_atom": 0.18, "mean_states_per_eV_per_atom_in_ranges_from_the_fermi_level": {"−1.5 to 0 eV": 0.061, "−0.3 to 0 eV": 0.13, "0 to 0.3 eV": 0.27, "0 to 1.5 eV": 0.06}, "shares_at_the_fermi_level_percent": {"Sb 5s": 41, "O 2p": 39, "S 3p": 3, "the rest": 17}, "states_at_the_fermi_level_per_eV_per_atom_of_its_element": {"Sb 5s": 0.79, "Sb 5p": 0.001, "S 3p": 0.025, "O 2p": 0.096}}, "ground_state": {"method": "r²SCAN+rVV10", "program": "our DFT code", "energy_above_hull_meV_per_atom": 101, "magnetic_order": "none"}, "notes_on_the_results": {"notes": ["What a shell has below the lowest energy that is counted, as in the 2s bands of N, O and F, is left out, so its count can be short. That limit may run through a band here, so the marks and centres of Sb 5p and S 3p may depend on it.", "Within 1.5 eV of the Fermi level the density of states, per eV and atom and averaged over about 0.1 eV, is highest (0.30) at +0.15 eV. It stays above half of that from −0.08 to +0.33 eV. Within 1.5 eV of the Fermi level it is lowest (0.000) at the upper end of that range.", "The remaining notes are on the crystal's structure and ground state.", "Another structure of this formula, one from the Materials Project in space group Pbca, whose strongest bonds, judged by their lengths, form a three-dimensional network, lies 64 meV per atom below the crystal.", "The ground state's Fermi level lies about 1.2 eV above a gap of about 0.6 eV, with 1 electron between them for every 11 atoms, and about 0.4 eV below a gap of about 3.3 eV, with 1 hole between them for every 11 atoms.", "By the formula's charges, its Sb has a partly filled s shell, so in the real crystal those ions may split into two valences and open a gap. In our tests BaBiO₃, SrBiO₃ and BiO₂ were metals with one Bi site, but had gaps in lower forms with two."]}, "run_times": {"this_property": ["Our DFT code, r²SCAN+rVV10 single point with density of states (11 atoms, 384 k-points, 2,156-point k-mesh for the density of states): 16 s on 16 vCPUs (AMD EPYC)."]}}